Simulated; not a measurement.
{"property": "adsorption energy beyond DFT", "adsorbate": "MoOCl4", "adsorbate_name": "tetrachlorooxomolybdenum", "adsorbate_formula": "Cl4MoO", "surface": "bare Cu(111)", "series": ["Adsorption of compounds of Mo on bare Cu(111), changing the ligands", "Adsorption of MoOCl4 on the close-packed faces of bare metals, changing the metal", "Adsorption of MoOCl4 on the metals, nitrides and oxides that meet in selective deposition, changing the surface"], "definition": "The energy of the slab with one adsorbate, less those of the relaxed clean slab and the free adsorbate, so that a negative one means binding. It has no zero-point, thermal or spin–orbit term.", "slab": "The slab was cut from the bulk crystal, with 4 atomic layers. The lowest 2 are held at the bulk's places. Its cell has 64 Cu, and one adsorbate on one side, which is 1.14 per nm².", "structures": "A value beyond DFT is from single points on r²SCAN+rVV10's lattice and structures, and not at its own minimum. The structure with the adsorbate is the lowest found in which it stays whole, from poses that learned potentials proposed. 2 of its Cl are each bonded to 1 Cu of the surface; 2 of its Cl are each bonded to 2 Cu of the surface; its Mo is bonded to 1 Cu of the surface.", "methods": {"RPA": "Exact exchange and the RPA's correlation on PBEsol's orbitals, with PAW, cutoffs of 570 eV for the orbitals and 200 eV for the response, and the DFT code's own corrections for that cutoff and for the mesh. It takes the whole slab, without spin, in a cell 24 Å high, with a shifted 2×2 mesh, and the free adsorbate in a box. The slab has Fermi–Dirac smearing of 0.1 eV.", "the functionals": "Plane-wave PAW DFT, with a dipole correction and Gaussian smearing of 0.2 eV, extrapolated to none. r²SCAN+rVV10 relaxed the slabs at a cutoff of 570 eV with a shifted 2×2 mesh, and their energies are single points with a shifted 4×4 mesh. rev-vdW-DF2 and vdW-DF2 each relaxed the lowest structure and its references again, with no search of its own (so a looser form may be lower in it) and with the slab scaled to its own lattice, at 510 eV (570 for vdW-DF2). The free adsorbate is in a box, at Γ with 0.01 eV of smearing. The DFT code's cutoffs are the middle of a smooth edge, and its single points have its search for lower electronic states. The slab's runs have no spin, and that with the adsorbate was tested for a magnetic state."}, "known_errors": {"beyond DFT": "This sort of face and adsorbate is unchecked against measurements. Against 16 measured energies of NH₃ and small organic molecules on Cu, Ag, Au and Pt, RPA erred by 0.12 eV (18%) on average, and missed our marks for changes between like cases; r²SCAN+rVV10 erred by 0.22 eV (31%) in the same cases. In tests of convergence alone, a finer mesh or a higher response cutoff moved the RPA by 0.01 eV (1%) on average.", "the functionals": "Against 16 measured energies of NH₃ and small organic molecules on Cu, Ag, Au and Pt, r²SCAN+rVV10 failed our check. It missed them by 0.22 eV on average (31% of their mean), always binding too strongly, and changes between like cases by 0.22 eV (42%). The other methods' errors in the energies were 11% in rev-vdW-DF2, 34% in vdW-DF2 and 55% in RPBE (4 cases). None of those adsorbates had Cl or Mo. Against the RPA on its own structures, on Cu, Ru, Mo and TiN, r²SCAN+rVV10 bound molecules more strongly by 0.42 eV on average (44%, in 38 cases), and atoms and radicals by 0.45 eV (12%, in 17). rev-vdW-DF2 did so by 21% and 13%. In 70 random cases, two searches that were at least as thorough as this one differed by over 0.05 eV in five (by up to 1.2 eV, or about 50%), and in a sixth only one of them found a minimum with the molecule whole. So a lower structure is missed in a few per cent or more. In 25 cases, 1.3 to 2 times the area moved the energy by 0.02 eV on average (1%), and 0.19 at most. On ten metallic faces two more held layers moved CO's and O's energies by 0.06 eV on average (2%), and by 0.13 at most."}, "notes": ["In r²SCAN+rVV10 the search also met a lower product of a reaction, so the whole adsorbate is at best metastable."], "doubts": ["Some of these results are doubtful; see the notes after them."], "adsorption_energy_eV": {"RPA": -2.84, "r²SCAN+rVV10": -3.01, "rev-vdW-DF2": -2.32, "vdW-DF2": -1.7}, "agreement": "All the methods agree on the sign.", "structure": {"about": "In Å, from the slab's nearest atom, with z along the outward normal.", "cell_ang": [[10.07, 0.0, 0.0], [-5.035, 8.721, 0.0], [0.0, 0.0, 27.0]], "adsorbate": ["Mo 0.59 -1.82 2.82", "O 0.71 -1.89 4.46", "Cl 2.83 -1.19 2.09", "Cl -0.05 0.44 2.30", "Cl 1.17 -4.08 2.09", "Cl -1.69 -2.40 2.30"], "nearest_atoms_of_the_slab": ["Cu 0.00 0.00 0.00", "Cu -1.27 -2.20 0.00", "Cu 0.01 -4.42 -0.03", "Cu 2.56 -0.01 -0.03", "Cu 3.81 -2.21 -0.03", "Cu 2.55 -4.40 -0.04", "Cu 1.26 -2.20 -0.16", "Cu -3.78 -2.21 -0.09", "Cu -1.25 2.18 -0.09", "Cu -2.52 -4.40 -0.07", "Cu 1.28 2.18 -0.07", "Cu 1.27 -6.59 -0.11", "Cu 5.07 -0.01 -0.11", "Cu -2.53 -0.01 -0.10"]}, "notes_on_the_results": {"doubts": ["The RPA's value includes a correction of +0.18 eV for its mesh, which may be too coarse."]}, "run_times": ["the RPA on PBEsol's orbitals, in the DFT code (70 atoms): 137 s on one H200.", "the RPA on PBEsol's orbitals, in the DFT code (64 atoms): 138 s on one H100.", "the RPA on PBEsol's orbitals, for the free adsorbate, in the DFT code (6 atoms): 27 s on one H200."]}